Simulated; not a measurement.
{"formula": "Y3MnGaS7", "space_group": "P6_3", "property": "Raman spectrum", "method": {"name": "harmonic modes at Γ, from force constants by displacements in r²SCAN, and Born charges and Raman tensors by perturbation theory in PBEsol, with Placzek's formula for a powder's areas at 532 nm and 300 K, off resonance", "program": "The DFT code, with our own scripts for the modes, their symmetries and their areas", "known_error": "In our tests on 11 magnets with a gap, ten of them with a U, half of 62 measured Raman lines were met within 1.2%, and nine in ten within 3.8%."}, "notes": ["Strongest means of largest area. Widths aren't calculated, and a narrow line may stand taller.", "At third order the DFT code takes a magnet only in a GGA without a U, whose gap is usually far too narrow, and the response may then be several times too large. So the lines' areas, the permittivity and any longitudinal frequency are unsettled, and nothing that rests on them counts as a value.", "Only a few kinds of bond are examined in naming a mode's motion, so it may also stretch others.", "Scattering by magnons is left out.", "The remaining notes are on the crystal's structure and ground state.", "r²SCAN can choose the wrong magnetic order, or give one to a crystal that really has none."], "caution": "Some of these results are doubtful; see the notes after them.", "structure": {"cell": {"a": 9.693, "c": 6.147}, "sites": [["Y", "6c", 0.1516, 0.3794, 0], ["Mn", "2a", 0, 0, 0.3211], ["Ga", "2b", "1/3", "2/3", 0.4251], ["S", "2b", "1/3", "2/3", 0.7907], ["S", "6c", 0.0912, 0.5724, 0.2658], ["S", "6c", 0.1044, 0.2425, 0.587]], "relaxed_in": "r²SCAN", "starting_structure": "a guess, made by putting other elements into another crystal's structure, and relaxing or resizing it with learned potentials"}, "values": {"lines_allowed_by_symmetry": 34, "strongest_line_cm-1": null, "strongest_line_percent_of_area": null, "strongest_line_efficiency_1e-9_per_cm_per_sr": null, "total_efficiency_1e-9_per_cm_per_sr": null, "lines": [{"frequency_cm-1": 63, "symmetry": "A", "area_percent_of_strongest": null, "kinetic_energy_and_motion": "Y 79%, S 19%"}, {"frequency_cm-1": 90, "symmetry": "E2", "area_percent_of_strongest": null, "kinetic_energy_and_motion": "Y 66%, S 23%"}, {"frequency_cm-1": 96, "symmetry": "A", "area_percent_of_strongest": null, "kinetic_energy_and_motion": "Mn 61%, S 23%"}, {"frequency_cm-1": 97, "symmetry": "E1", "area_percent_of_strongest": null, "kinetic_energy_and_motion": "Y 70%"}, {"frequency_cm-1": 99, "symmetry": "E2", "area_percent_of_strongest": null, "kinetic_energy_and_motion": "Y 47%, Ga 27%, S 17%"}, {"frequency_cm-1": 103, "symmetry": "E1", "area_percent_of_strongest": null, "kinetic_energy_and_motion": "Y 70%"}, {"frequency_cm-1": 113, "symmetry": "E2", "area_percent_of_strongest": null, "kinetic_energy_and_motion": "Y 78%"}, {"frequency_cm-1": 117, "symmetry": "E1", "area_percent_of_strongest": null, "kinetic_energy_and_motion": "Ga 41%, S 27%, Y 20%"}, {"frequency_cm-1": 119, "symmetry": "E2", "area_percent_of_strongest": null, "kinetic_energy_and_motion": "Mn 43%, Ga 24%, S 22%"}, {"frequency_cm-1": 142, "symmetry": "E2", "area_percent_of_strongest": null, "kinetic_energy_and_motion": "Y 48%, Mn 25%, S 21%"}, {"frequency_cm-1": 154, "symmetry": "A", "area_percent_of_strongest": null, "kinetic_energy_and_motion": "S 47%, Y 19%, Mn 17%"}, {"frequency_cm-1": 154, "symmetry": "E1", "area_percent_of_strongest": null, "kinetic_energy_and_motion": "Y 42%, S 41%"}, {"frequency_cm-1": 170, "symmetry": "A", "area_percent_of_strongest": null, "kinetic_energy_and_motion": "S 40%, Y 38%, Ga 17%"}, {"frequency_cm-1": 191, "symmetry": "A", "area_percent_of_strongest": null, "kinetic_energy_and_motion": "S 71%, Y 20%"}, {"frequency_cm-1": 196, "symmetry": "E1", "area_percent_of_strongest": null, "kinetic_energy_and_motion": "S 77%, Y 22%"}, {"frequency_cm-1": 202, "symmetry": "E2", "area_percent_of_strongest": null, "kinetic_energy_and_motion": "S 84%"}, {"frequency_cm-1": 204, "symmetry": "A", "area_percent_of_strongest": null, "kinetic_energy_and_motion": "S 57%, Y 38%"}, {"frequency_cm-1": 208, "symmetry": "E1", "area_percent_of_strongest": null, "kinetic_energy_and_motion": "S 73%"}, {"frequency_cm-1": 212, "symmetry": "E2", "area_percent_of_strongest": null, "kinetic_energy_and_motion": "S 82%"}, {"frequency_cm-1": 225, "symmetry": "A", "area_percent_of_strongest": null, "kinetic_energy_and_motion": "S 62%, Y 38%"}, {"frequency_cm-1": 232, "symmetry": "E1", "area_percent_of_strongest": null, "kinetic_energy_and_motion": "S 82%"}, {"frequency_cm-1": 232, "symmetry": "E2", "area_percent_of_strongest": null, "kinetic_energy_and_motion": "S 92%"}, {"frequency_cm-1": 242, "symmetry": "E1", "area_percent_of_strongest": null, "kinetic_energy_and_motion": "S 95%"}, {"frequency_cm-1": 243, "symmetry": "A", "area_percent_of_strongest": null, "kinetic_energy_and_motion": "S 77%, Ga 17%"}, {"frequency_cm-1": 245, "symmetry": "E2", "area_percent_of_strongest": null, "kinetic_energy_and_motion": "S 87%"}, {"frequency_cm-1": 258, "symmetry": "E1", "area_percent_of_strongest": null, "kinetic_energy_and_motion": "S 85%"}, {"frequency_cm-1": 262, "symmetry": "E2", "area_percent_of_strongest": null, "kinetic_energy_and_motion": "S 91%"}, {"frequency_cm-1": 277, "symmetry": "E2", "area_percent_of_strongest": null, "kinetic_energy_and_motion": "S 96%"}, {"frequency_cm-1": 291, "symmetry": "A", "area_percent_of_strongest": null, "kinetic_energy_and_motion": "S 92%"}, {"frequency_cm-1": 296, "symmetry": "E1", "area_percent_of_strongest": null, "kinetic_energy_and_motion": "S 84%"}, {"frequency_cm-1": 351, "symmetry": "E1", "area_percent_of_strongest": null, "kinetic_energy_and_motion": "S 78%, Ga 21%; stretches Ga–S"}, {"frequency_cm-1": 352, "symmetry": "A", "area_percent_of_strongest": null, "kinetic_energy_and_motion": "S 98%; stretches Ga–S"}, {"frequency_cm-1": 361, "symmetry": "E2", "area_percent_of_strongest": null, "kinetic_energy_and_motion": "S 74%, Ga 24%; stretches Ga–S"}, {"frequency_cm-1": 387, "symmetry": "A", "area_percent_of_strongest": null, "kinetic_energy_and_motion": "S 78%, Ga 21%; stretches Ga–S"}], "optical_modes_by_where_symmetry_allows_them": {"Raman": "12E2", "Raman and infrared": "11A + 11E1", "neither Raman nor infrared": "12B"}, "mean_electronic_permittivity_in_PBEsol": null}, "ground_state": {"method": "r²SCAN", "program": "dft", "energy_above_hull_meV_per_atom": 12, "magnetic_order": "antiferromagnetic"}, "notes_on_the_results": {"notes": ["By the unsettled areas, the line of largest area, at 291 cm⁻¹ and of symmetry A, has an efficiency of 3216 × 10⁻⁹ per cm and steradian, and 28% of the area of all the transverse lines. Together, they have 11592 × 10⁻⁹ per cm and steradian.", "In the vibration at 291 cm⁻¹, with the largest move of an atom taken as 0.1 Å, the first-order changes of length include −0.01 to +0.02 Å for Ga–S (2.25 to 2.27 Å long, and changing most at 2.25), +0.08 Å for Mn–S (2.50 to 2.62 Å long) and −0.06 to +0.03 Å for Y–S (2.76 to 2.99 Å long, and changing most at 2.79).", "For the three strongest lines by the unsettled areas, the sites with at least 15% of the kinetic energy are: S3 (90%) in the A line at 291 cm⁻¹; S3 (29%), Y (19%), Mn (17%) and Ga (16%) in the A line at 154 cm⁻¹; S2 (55%) and S3 (24%) in the E1 line at 296 cm⁻¹. An element's sites are numbered in the structure's order.", "With a least direct gap of only 1.04 eV in PBEsol, the Raman strengths are rough, and in our test a gap of 1.2 eV gave ZnO the wrong strongest line. They grow fast as a gap narrows, so any error in the gap shows in them, and a laser of 2.33 eV that is near the real gap, or above it, gives other strengths, by resonance.", "Polar modes are given at their transverse frequencies, with only the Raman area that is scattered within about 15 cm⁻¹ of those. Their longitudinal and oblique waves scatter at other frequencies, up to 397 cm⁻¹, and are left out of the lines, the total and the shares.", "A separate calculation of its harmonic spectrum, by frozen waves, found no imaginary mode at its own wavevectors.", "The remaining notes are on the crystal's structure and ground state.", "Without a U, the gap in r²SCAN of a compound with moments on an open d shell can be several times too narrow."]}, "run_times": {"this_property": ["r²SCAN finite-difference Γ-point phonons with their ground state (24 atoms, 45 k-points, spin-polarised): 19 min on 16 vCPUs (Intel Xeon).", "PBEsol single point, 3 runs (24 atoms, spin-polarised): from 41 s (36 k-points) to 51 s (45 k-points) on 4 vCPUs (Intel Xeon), summing to 2.2 min.", "PBEsol single point (24 atoms, 96 k-points, spin-polarised): 21 s on 16 vCPUs (Intel Xeon).", "PBEsol DFPT Raman tensors and χ⁽²⁾ with their ground state (24 atoms, 36 k-points, 6×6×6 k-mesh for the field's response in a reduced basis, spin-polarised): 2.1 h on 32 vCPUs (Intel Xeon).", "PBEsol DFPT permittivity and Born charges with their ground state (24 atoms, 45 k-points, further k-points of its own for the field's response, spin-polarised): 3.0 min on 16 vCPUs (Intel Xeon).", "PBEsol single point with band energies, 2 runs (24 atoms, 96 k-points, spin-polarised): 50 s (bands at 62 k-points) and 51 s (bands at 81 k-points) on 16 vCPUs (Intel Xeon).", "Together these used 75 vCPU-hours."]}}